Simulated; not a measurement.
{"formula": "Fe2Ni8Si", "space_group": "C2/m", "property": "Bader charges", "method": {"name": "r²SCAN, with Bader's analysis of the density", "program": "our DFT code", "known_error": "In our tests on over 100 crystals, our DFT code's and VASP's mean charges of an element differed by 0.01 e in the median, and by about 0.3 e at most, in perchlorates, where our DFT code's match a calculation with all the electrons."}, "notes": ["A Bader charge is not an oxidation state: in a salt it's usually smaller, and in an alloy it also counts how the atoms share the space.", "Our own script averages the atoms' charges, and gives any maximum of the density on a bond between two like atoms of a non-metal or metalloid to those atoms.", "Electrons between the atoms, as in an electride, count as an atom's unless the density has a maximum there.", "The remaining notes are on the crystal's structure and ground state.", "r²SCAN puts the magnetic metals Cr, Fe and Co too low in energy beside many of their compounds, so one that has been made can seem unstable, most of all where that element is among its competing phases.", "r²SCAN can give a metal moments that are too large, or that the real one lacks, and can choose the wrong order."], "values": {"mean_charges_e": {"Fe": 0.44, "Ni": -0.15, "Si": 0.35}, "mean_basin_volumes_Å3": {"Fe": 10.2, "Ni": 10.8, "Si": 11.2}}, "structure": {"cell": {"a": 12.562, "b": 3.53, "c": 5.53, "beta": 105.4}, "sites": [["Fe", "4i", 0.2748, 0, 0.355], ["Ni", "4i", 0.0908, 0, 0.4487], ["Ni", "4i", 0.179, 0, 0.9099], ["Ni", "4i", 0.3632, 0, 0.8192], ["Ni", "4i", 0.4557, 0, 0.2726], ["Si", "2a", 0, 0, 0]], "relaxed_in": "r²SCAN", "starting_structure": "a calculated one from the Alexandria database"}, "ground_state": {"method": "r²SCAN", "program": "our DFT code", "energy_above_hull_meV_per_atom": 66, "magnetic_order": "ferromagnetic"}, "run_times": {"this_property": ["Our DFT code, r²SCAN single point with Bader charges (11 atoms, 800 k-points, spin-polarised): 77 s on 16 vCPUs (AMD EPYC)."]}}